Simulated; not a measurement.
{"formula": "KPbPu2Cl8", "space_group": "P2/m", "property": "orbital make-up of the electronic states", "method": {"name": "r²SCAN+U (U = 1 eV on Pu), with Löwdin's projections of the states", "program": "dft", "known_error": "We haven't tested it with a U on an f shell, and without a U another choice of orbitals often changes a share by 10 to 60% of itself, and typically moves a centre by 0.1 eV, or by 0.3 for an early metal's d and 0.7 for a metal's p."}, "notes": ["The DFT code projects the states on free atoms' orbitals, made orthogonal by Löwdin's method, and our own script averages over energy, so counts and shares are approximate.", "A shell's centre is the mean energy of the middle 80% of its filled states, over all its element's atoms, and its marks are the means around their 10% and 90% points. Its count includes its share of the bonds, so a formally empty shell has one too.", "Energies are from the Fermi level, and states are counted down to −12 eV, or −17 for K 3p, Pb 6s, Pb 6p, Pu 6d and Cl 3p. A shell may have gaps between its marks, so its centre is a mean and needn't be a level. Weight in a distant band can pull a mark far out, and the centre too.", "The U lowers the filled states of the shell that it acts on and raises the empty ones, so these figures depend on its size.", "In reality the 5f states of Pu are much changed by spin–orbit coupling and by correlation, which are left out, so their figures are only a rough guide.", "Densities of states are of both spins, and are converged to about 5%, except beside narrow peaks and in dips. Those at the Fermi level are averaged over about 0.1 eV, so beside a steep edge they take in its tail.", "The empty d shell of K isn't projected on, though those of Ca, Sr and Ba are. So the other atoms' figures take in part of that weight, and can read up to about a fifth higher than they would beside one of those three.", "The rest of the states lies in shells that aren't named, such as most elements' outer s, or in no orbital, as between the atoms. Most metals' empty p shells aren't projected on, so their neighbours' counts and shares take in part of that weight.", "The d shell of Pu is wide enough to take in part of the neighbours' states, so its weight in the filled states and at the Fermi level can be too high.", "These states are calculated without spin–orbit coupling, which would split Pb 6p.", "The remaining notes are on the crystal's structure and ground state.", "The ground state's moments on plutonium are the spins alone, without the orbital moments that spin–orbit coupling brings. The real moments on plutonium, and their order, may be quite different, and in many such metals they vanish.", "r²SCAN+U can choose the wrong magnetic order, or give one to a crystal that really has none."], "caution": "The crystal's structure or ground state is in some doubt; see the notes after the results.", "values": {"filled_shells": {"K 3p": {"electrons_per_atom": 5.9, "centre_eV": -14.82, "lower_mark_eV": -14.9, "upper_mark_eV": -14.8}, "Pb 6s": {"electrons_per_atom": 1.9, "centre_eV": -9.2, "lower_mark_eV": -10.1, "upper_mark_eV": -3.8}, "Pb 6p": {"electrons_per_atom": 1.0, "centre_eV": null, "lower_mark_eV": null, "upper_mark_eV": -5.1}, "Pu 6d": {"electrons_per_atom": 1.1, "centre_eV": -5.54, "lower_mark_eV": -7.0, "upper_mark_eV": -4.7}, "Pu 5f": {"electrons_per_atom": 5.6, "centre_eV": -1.45, "lower_mark_eV": -2.5, "upper_mark_eV": -0.7}, "Cl 3p": {"electrons_per_atom": 5.4, "centre_eV": -5.09, "lower_mark_eV": -6.1, "upper_mark_eV": -4.3}}, "states_at_the_fermi_level_per_eV_per_atom": 0.42, "mean_states_per_eV_per_atom_in_ranges_from_the_fermi_level": {"−1.5 to 0 eV": 0.32, "−0.3 to 0 eV": 0.28, "0 to 0.3 eV": 0.28, "0 to 1.5 eV": 0.3}, "shares_at_the_fermi_level_percent": {"Pu 5f": 94, "Cl 3p": 3, "Pb 6p": 1, "the rest": 1}, "states_at_the_fermi_level_per_eV_per_atom_of_its_element": {"Pb 6s": 0.001, "Pb 6p": 0.046, "Pu 6d": 0.013, "Pu 5f": 2.37, "Cl 3p": 0.02}}, "structure": {"cell": {"a": 6.634, "b": 8.818, "c": 6.706, "beta": 91.09}, "sites": [["K", "1a", 0, 0, 0], ["Pb", "1b", 0, 0.5, 0], ["Pu", "2l", 0.5, 0.249, 0.5], ["Cl", "2m", 0.2752, 0, 0.635], ["Cl", "2n", 0.2692, 0.5, 0.6495], ["Cl", "4o", 0.2533, 0.2642, 0.1612]], "relaxed_in": "r²SCAN+U (U = 1 eV on Pu)", "starting_structure": "a calculated one from the Alexandria database"}, "ground_state": {"method": "r²SCAN+U", "program": "dft", "energy_above_hull_meV_per_atom": 98, "magnetic_order": "ferromagnetic", "kind_of_order_is_decided_in_this_method": false}, "notes_on_the_results": {"notes": ["Part of Pb 6p lies far down, among the s bands, which pull its lower mark down to −9.8 eV, and can pull its centre too, which comes out at −6.02 eV, so neither is given as a value.", "Within 1.5 eV of the Fermi level the density of states, per eV and atom and averaged over about 0.1 eV, is highest (1.57) at −1.10 eV. It stays above half of that from −1.23 to −1.02 eV. Unaveraged, it is under 0.002, as in a gap or a very light band, from about −1.03 to −0.18 eV.", "The remaining notes are on the crystal's structure and ground state.", "The magnetic order is undecided, since the lowest states are too close to rank with confidence.", "The electrons with a U may settle in several states, and this is the lowest that a search found in this cell.", "The ground state's Fermi level lies about 0.1 eV above a gap of about 0.9 eV, with 1 electron between them for every 12 atoms, and about 0.2 eV below a gap of about 0.5 eV, with 1 hole between them for every 12 atoms.", "The crystal comes out as a metal with its U, which suits insulators: a U favours moments, and an order of charges or orbitals that would open a gap can be missed.", "Spin–orbit coupling takes the ground state's density of states at the Fermi level from 0.42 to 0.50 per eV per atom."]}, "run_times": {"this_property": ["r²SCAN+U single point with density of states (12 atoms, 144 k-points, 800-point k-mesh for the density of states, spin-polarised): 3.8 min on 16 vCPUs (Intel Xeon)."]}}